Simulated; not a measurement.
{"formula": "SrPtAuBi2", "space_group": "P2_1/m", "property": "relaxed structure and formation energy", "method": {"name": "r²SCAN+rVV10", "program": "dft"}, "notes": ["A learned potential took the relaxation's first steps, and DFT finished it. No distortion of lower symmetry was looked for, except any that an order of spins or orbitals brings, so the crystal may be unstable against one.", "The values with spin–orbit coupling rest on a further run, with no atom moved. All the others leave it out. In our tests on four compounds of Pb, formation energies lay 0.12 eV per atom below measured enthalpies on average without the coupling, and 0.03 below with it.", "The hull is built from a list of measured and predicted phases of these elements, in the same method. Most of those were relaxed by a learned potential and then loosely by DFT, which in a few left the potential's cell as it was.", "In our tests the cohesive energies of 22 transition metals missed by 0.4 eV per atom on average, and a compound carries its elements' errors in proportion.", "Without spin–orbit coupling, which lowers free atoms of Tl, Pb, Bi and Po, the cohesive energy is too high.", "The states at the Fermi level are averaged over about 0.1 eV.", "A label such as Bi1 counts that element's sites, in the structure's order.", "The formation energy is relative to fcc Sr (ferromagnetic in r²SCAN+rVV10, unlike the real metal; the moments lower that metal by about 8 meV per Sr atom), fcc Pt, fcc Au and rhombohedral Bi.", "Our list of phases has no other structure of this formula, so none was compared."], "structure": {"cell": {"a": 4.983, "b": 4.782, "c": 11.008, "beta": 92.09}, "sites": [["Sr", "2e", 0.2112, 0.25, 0.2483], ["Pt", "2e", 0.2524, 0.25, 0.6227], ["Au", "2e", 0.8287, 0.25, 0.9993], ["Bi", "2e", 0.3209, 0.25, 0.8663], ["Bi", "2e", 0.7466, 0.25, 0.5044]], "relaxed_in": "r²SCAN+rVV10", "before_relaxation": {"source": "a calculated one from the Open Quantum Materials Database", "space_group": "P2_1/m", "cell": {"a": 5.024, "b": 4.881, "c": 11.194, "beta": 92.55}, "sites": [["Sr", "2e", 0.2244, 0.25, 0.2457], ["Pt", "2e", 0.2553, 0.25, 0.6231], ["Au", "2e", 0.8151, 0.25, 0.9999], ["Bi", "2e", 0.306, 0.25, 0.8653], ["Bi", "2e", 0.7467, 0.25, 0.5024]]}}, "values": {"formation_energy_eV_per_atom": -0.567, "energy_above_hull_meV_per_atom": 47, "cohesive_energy_eV_per_atom": 3.96, "band_gap_eV": 0.0, "states_at_fermi_level_per_eV_per_atom": 0.32, "unenhanced_sommerfeld_coefficient_mJ_per_K2_per_mol_of_atoms": 0.76, "density_g_per_cm3": 11.37, "volume_Å3_per_atom": 26.21, "magnetic_order": "none", "formation_energy_with_spin_orbit_eV_per_atom": -0.509, "band_gap_with_spin_orbit_eV": 0.0, "states_at_fermi_level_with_spin_orbit_per_eV_per_atom": 0.31, "dimensions_of_bonding": 3, "is_polar": false, "nearest_neighbours_Å": {"Pt–Bi": 2.69, "Au–Bi": 2.88, "Sr–Au": 3.28}, "neighbours": {"Sr": "3 Au (1 at 3.28 and 2 at 3.63 Å), 8 Bi at 3.60 to 3.81 Å and 4 Pt (2 at 3.65 and 2 at 3.82 Å) [1 more Bi at 4.26 Å]", "Pt": "5 Bi at 2.69 to 2.83 Å and 4 Sr (2 at 3.65 and 2 at 3.82 Å)", "Au": "4 Bi (1 at 2.88, 1 at 2.90 and 2 at 2.92 Å), 2 Au at 2.94 Å and 3 Sr (1 at 3.28 and 2 at 3.63 Å)", "Bi1": "1 Pt at 2.69 Å, 4 Au (1 at 2.88, 1 at 2.90 and 2 at 2.92 Å) and 4 Sr (2 at 3.60 and 2 at 3.75 Å) [1 more Sr at 4.26 Å]", "Bi2": "4 Pt (2 at 2.77, 1 at 2.79 and 1 at 2.83 Å), 4 Bi (2 at 3.43 and 2 at 3.48 Å) and 4 Sr (2 at 3.62, 1 at 3.71 and 1 at 3.81 Å)"}, "lowest_mixture_of_other_formulas": [{"formula": "SrAuBi", "space_group": "P6_3/mmc", "share_of_atoms": 0.487, "formation_energy_eV_per_atom": -0.83}, {"formula": "PtBi2", "space_group": "Pbca", "share_of_atoms": 0.356, "formation_energy_eV_per_atom": -0.274, "structure_is_from": "the Materials Project"}, {"formula": "Sr3Pt7Au2", "space_group": "R-3m", "share_of_atoms": 0.139, "formation_energy_eV_per_atom": -0.748, "structure_is_from": "Alexandria"}, {"formula": "SrAu5", "space_group": "P6/mmm", "share_of_atoms": 0.017, "formation_energy_eV_per_atom": -0.455, "structure_is_from": "the Materials Project"}], "energy_above_that_mixture_meV_per_atom": 47}, "notes_on_the_results": {"notes": ["No lower state came from starting with parallel or opposed spins."], "on_the_method": {"known_error": "On compounds with a large volume per atom in our tests, it missed measured formation enthalpies by 0.06 eV per atom and volumes by 1.7% on average. Its competing phases and elements may have used any of our builds. Put on one zero, their energies agreed within 0.13 meV per atom in nine of ten, but about one magnetic run in fifty ended in another state."}}, "run_times": {"relaxation_and_ground_state": ["The learned potential PET-MAD, first guess at the structure, which DFT may not use (10 atoms): 13 s on 4 vCPUs (AMD EPYC).", "r²SCAN+rVV10 single point, 5 runs (10 atoms): from 11 s (120 k-points, light settings) to 15 s (128 k-points, light settings) on 4 vCPUs (AMD EPYC), summing to 66 s.", "r²SCAN+rVV10 single point, 9 runs: from 8 s (10 atoms, 120 k-points, spin-polarised, light settings) to 29 s (20 atoms, 64 k-points, spin-polarised, light settings) on 16 vCPUs (AMD EPYC), summing to 2.2 min.", "r²SCAN+rVV10 relaxation (10 atoms, 144 k-points, 6 steps): 18 s on 16 vCPUs (AMD EPYC).", "r²SCAN+rVV10 single point with band energies (10 atoms, 168 k-points, bands at 248 k-points): 16 s on 16 vCPUs (AMD EPYC).", "r²SCAN+rVV10 single point with density of states (10 atoms, 72 k-points, 576-point k-mesh for the density of states): 15 s on 16 vCPUs (AMD EPYC).", "r²SCAN+rVV10+SOC single point with density of states (10 atoms, 72 k-points, 576-point k-mesh for the density of states): 40 s on 16 vCPUs (AMD EPYC).", "Together these used 64 vCPU-minutes."]}}